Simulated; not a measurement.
{"formula": "Tl2ZnPu3O12", "space_group": "C2/m", "property": "refractive index and optical absorption", "method": {"name": "r²SCAN by independent particles, moved to HSE06's gap, without excitons, local fields, phonons or spin–orbit coupling", "program": "dft", "known_error": "We have no test on magnets, and in our tests on 54 other crystals with direct gaps over 1.2 eV, it missed the refractive index measured below the gap by 3% on average."}, "notes": ["Spin–orbit coupling, which is left out, splits a partly filled f shell, and may change the gap and this spectrum markedly.", "The onsets share the error of HSE06's gap. We have no test on such magnets, and in our tests on four magnetic dioxides of actinides HSE06 missed the measured gap by 0.3 eV on average.", "The remaining notes are on the crystal's structure and ground state.", "A partly filled 5f shell has several states in r²SCAN, and a calculation can end in one that is up to 0.1 eV per atom above the lowest, with another gap and another ranking of the magnetic orders. An order of the 5f electrons can distort a crystal far more here than it really does: in our tests it strained a cubic one by 3.5%.", "r²SCAN puts the filled 5f levels of plutonium too high and the empty ones too low, so the real gap may be much wider than r²SCAN's, as it was by 1.5 to 2 eV in our tests of three dioxides.", "With spin–orbit coupling a gap in r²SCAN is usually too narrow, so it needn't be nearer the real one than the gap without.", "r²SCAN can choose the wrong magnetic order, or give one to a crystal that really has none."], "caution": "Some of these results are doubtful; see the notes after them.", "structure": {"cell": {"a": 12.485, "b": 7.873, "c": 7.294, "beta": 120.6}, "sites": [["Tl", "4i", 0.3387, 0, 0.5037], ["Zn", "2a", 0, 0, 0], ["Pu", "2c", 0, 0, 0.5], ["Pu", "4e", 0.25, 0.25, 0], ["O", "4i", 0.0659, 0, 0.325], ["O", "4i", 0.3165, 0, 0.0693], ["O", "8j", 0.1285, 0.1861, 0.0602], ["O", "8j", 0.1324, 0.2011, 0.6825]], "relaxed_in": "r²SCAN", "starting_structure": "a calculated one from the Alexandria database"}, "values": {"refractive_index_at_long_wavelengths": 2.25, "electronic_permittivity": 5.04, "refractive_index_at_589_nm": 2.41, "refractive_index_at_589_nm_by_polarisation": {"at 11° from a": 2.28, "along b": 2.45, "at 42° from c": 2.51}, "birefringence_at_long_wavelengths": 0.084, "birefringence_at_589_nm": 0.225, "abbe_number": null, "onset_of_direct_absorption_at_1_per_μm_eV": 2.58, "onset_above_band_gap_eV": 0.03, "onset_of_direct_absorption_at_10_per_μm_eV": 2.61, "direct_absorption_at_589_nm_per_μm": 0, "efficiency_of_an_ideal_solar_cell_0.5_μm_thick_by_direct_absorption_percent": 10.4}, "ground_state": {"method": "r²SCAN", "program": "dft", "energy_above_hull_meV_per_atom": 124, "magnetic_order": "antiferromagnetic", "kind_of_order_is_decided_in_this_method": false}, "notes_on_the_results": {"notes": ["Every transition is moved up by 1.52 eV, which makes the least direct gap 2.58 eV, as in HSE06. The band gap in HSE06 is 2.54 eV, and without phonons nothing is absorbed between the two.", "The transition across r²SCAN's least direct gap is forbidden or nearly so: its Kane energy 2|p|²/m is under 0.01 eV. No transition at that point up to 3.0 eV higher has a mean Kane energy of 1 eV. But absorption is strong just above that gap, so the transition across the least direct gap doesn't describe the edge.", "Some polarisation reaches 1 per μm at 2.58 eV, and at 3.29 eV all of them do, a spread of 0.72 eV. The first polarisation lies at 48° from c and the last at 23° from a, 84° apart.", "Up to 10 eV, the mean ε₂, smoothed by 0.1 eV, has peaks of 1.6 at 2.7 eV, 4.2 at 4.0 eV and 5.9 at 7.8 eV.", "The mean index rises by 0.3764 from 656 to 486 nm, for an Abbe number of 3.8, which doesn't count, since the crystal absorbs at or near those wavelengths.", "Sunlight (AM1.5G) offers 5.7 mA/cm² above the band gap of 2.54 eV, of which a film 500 nm thick on a mirror, with no reflection at its front, absorbs 5.1. With only the radiative loss of a perfect absorber with that gap, a film's efficiency would be 10.4%. That is as uncertain as the absorption near the edge.", "The shift exceeds the gap that it corrects, so the strength of the absorption near the edge is uncertain. Where that absorption is strong, the index is uncertain too, even at long wavelengths. In a magnet one shift for all transitions is crude, and those within an ion's own shell, which colour many such crystals, are missing. With Tl and Pu, spin–orbit coupling could lower the edge by anything from almost nothing to about 1.2 eV, and no value from this spectrum is corrected for that. If p, d or f levels of Tl and Pu form a band edge, spin–orbit coupling mixes them, which can brighten a weak or forbidden transition, though not one that parity forbids, and can shrink the spread between polarisations. r²SCAN misplaces the f levels of Pu, so the transitions from or to them are unreliable.", "The remaining notes are on the crystal's structure and ground state.", "The crystal's relaxation began in space group R-3m with 18 atoms in the primitive cell, and didn't keep that symmetry.", "The ground state's moments on plutonium are the spins alone, without the orbital moments that spin–orbit coupling brings. The real moments on plutonium, and their order, may be quite different, or they may vanish.", "Against the structure on which the magnetic orders were first compared, the lowest one's relaxation strains the crystal by up to 1.1% and shifts atoms by up to 0.71 Å.", "The ground state's band edges weren't searched for again with spin–orbit coupling, so its gap with that may be too wide."]}, "run_times": {"this_property": ["HSE06 single point with band energies, 2 runs (36 atoms, 12 k-points, bands at 7 k-points, spin-polarised): 18 to 26 min each on 32 vCPUs (Intel Xeon).", "PBEsol+U single point, 2 runs (36 atoms, 4 k-points, spin-polarised): 41 to 47 s each on 4 vCPUs (Intel Xeon).", "PBEsol+U search for the lowest filling of the orbitals (36 atoms, 4 k-points, spin-polarised, light settings): 5.6 min on 4 vCPUs (Intel Xeon).", "r²SCAN single point with independent-particle optics, 2 runs (36 atoms, 75 k-points, spin-polarised): 2.7 min (1 k-point for the optics, 120 empty bands) and 59 min (196 empty bands, k·p interpolation between the k-points) on 16 vCPUs (Intel Xeon).", "Together these used 40 vCPU-hours."]}}